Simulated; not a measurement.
{"formula": "Mn2CoB2", "space_group": "Cmmm", "property": "optical response and colour of a metal", "method": {"name": "r²SCAN", "program": "dft", "known_error": "In our tests on 21 metals, its reflectance near 633 nm missed the measured one by 4 percentage points in the median, but by 19 to 28 in copper, TiN and AuAl₂, and in an earlier test by 38 in VN."}, "notes": ["The spectrum is that of independent particles, without local fields or spin–orbit coupling. The free electrons' damping isn't calculated, but taken as 0.1 eV. The transitions between bands are smeared by 0.1 eV, and their lifetimes, which would smooth peaks and dips, are left out.", "A reflectance is a flat surface's at normal incidence, and the colour is that of its mirror reflection in daylight. They and ε are means over polarisations. The film is free-standing and has that mean ε, and the sunlight is AM1.5G. The sphere is far smaller than the wavelength, and a value for a range is a mean over photon energy. The dip is the lowest clear local minimum from 390 to 750 nm, and its place is only rough.", "These are the figures of the magnetic order that is given, and can change much with that order. The plasma energy and colour can be far off if the moments are false.", "The lowest plasmon is taken as the first energy at which ε₁ rises through zero with an ε₂ under 2, or under 5 if that zero is sharp. The strongest peak of energy loss can lie far higher. Over 8 eV ε₁ often grazes zero, so the plasmon can be many eV wide, and another zero could have counted. Its energy hasn't been tested against measurement.", "The remaining notes are on the crystal's structure and ground state.", "r²SCAN puts the magnetic metals Cr, Fe and Co too low in energy beside many of their compounds, so one that has been made can seem unstable, most of all where that element is among its competing phases.", "r²SCAN can give a metal moments that are too large, or that the real one lacks, and can choose the wrong order."], "structure": {"cell": {"a": 2.936, "b": 10.556, "c": 2.962}, "sites": [["Mn", "4i", 0, 0.1372, 0], ["Co", "2c", 0.5, 0, 0.5], ["B", "4j", 0, 0.2957, 0.5]], "relaxed_in": "r²SCAN", "starting_structure": "a calculated one from the Open Quantum Materials Database"}, "values": {"unscreened_plasma_energy_of_free_electrons_eV": 4.53, "least_unscreened_plasma_energy_over_polarisations_eV": 4.23, "polarisation_of_plasmon_and_onset": "along c", "lowest_plasmon_eV": 22.41, "interband_onset_eV": null, "reflectance_percent": {"450 nm": 46, "550 nm": 51, "633 nm": 53, "650 nm": 54}, "permittivity_at_633_nm": {"ε1": -0.64, "ε2": 19}, "dip_in_reflectance": {"wavelength_nm": 450, "reflectance_percent": 46}, "interband_ε2": {"0.5 eV": 50, "0.75 eV": 42, "1 eV": 36, "1.25 eV": 28, "1.5 eV": 22, "2 eV": 18, "3 eV": 15, "5 eV": 8.3}, "plasmonic_quality_−ε1/ε2_at_633_nm": 0.03, "colour_CIELAB": {"L*": 77, "a*": 0, "b*": 4, "C*": 4}, "sunlight_absorbed_by_an_opaque_piece_percent": 43, "daylight_through_a_10_nm_film_percent": 25, "width_of_hyperbolic_range_eV": 0.0, "absorption_of_a_small_sphere_in_water_um2_per_um3": {"400 to 700 nm": 15, "700 to 1350 nm": 5.5}, "mean_interband_ε2_from_800_to_2500_nm": 35}, "ground_state": {"method": "r²SCAN", "program": "dft", "energy_above_hull_meV_per_atom": 39, "magnetic_order": "ferromagnetic"}, "notes_on_the_results": {"notes": ["The DFT code found the electrons' ground state again for the spectrum, with its own PAW datasets, at the structure that an earlier build had relaxed. The spectrum's ε₁ includes, at each photon energy, the part from the empty bands above those that are summed, and from the atoms' cores where their datasets allow that.", "The free electrons' plasma energy is 4.53 eV (4.5 along a, 4.2 along b and 4.9 along c). The plasmon is given for light polarised along c, where the crystal conducts best. That polarisation's ε₁ first rises through zero at 1.59 eV, but with an ε₂ of 19 that is too damped to count as a plasmon. The lowest zero that is sharp, or has little loss, is the plasmon at 22.41 eV.", "For light polarised along c, the ε₂ of the transitions between bands is already over 1 at 0.3 eV, the lowest energy that is looked at, so no onset is given. A clear window, in which it stays under 1 just above the plasmon, is looked for only where the plasmon lies under 5 eV.", "At 633 nm, by axis, ε is −1.1 + 19i along a, 0.83 + 20i along b and −1.6 + 17i along c.", "The absorption of a small sphere of it in water has no strong, clear peak between 0.5 and 5 eV, but rises to 60 μm² per μm³ by 5 eV. The sphere's plasmon needs ε₁ near −3.5 and a small ε₂.", "From 5.83 eV to 8 eV, the highest that is looked at, ε₁ is negative for one polarisation and positive for another, and that is the widest of several such stretches. But to count as hyperbolic it has to be larger in size than ε₂ in both, and no such range is 0.05 eV wide. Within that stretch it comes nearest at 6.24 eV, where ε is 0.35 + 5.7i along a, −1.5 + 5.9i along b and 1.5 + 6.7i along c.", "ε₁ only grazes zero at the plasmon of 22.41 eV, so a small change in ε₁ would remove that crossing. At energies just above the plasmon it stays under 0.03, and it turns negative again at 23.06 eV. Its widest positive stretch after that is from 23.83 eV to the spectrum's end, at 24.00 eV."]}, "run_times": {"this_property": ["r²SCAN single point with independent-particle optics (5 atoms, 1,944 k-points, 32 empty bands, k·p interpolation between the k-points, spin-polarised): 62 s on 16 vCPUs (Intel Xeon)."]}}